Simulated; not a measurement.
{"formula": "Zr2InC", "space_group": "P6_3/mmc", "property": "relaxed structure and ground state", "method": {"name": "r²SCAN+D3", "program": "dft", "in_general": "The crystal is relaxed with density functional theory in a plane-wave PAW code, using r²SCAN+D3, with spin. That is r²SCAN, a meta-GGA functional, with the D3(BJ) correction for dispersion forces. DFT starts from a learned potential's guess (PET-MAD or PET-OMat) where that lies near the starting structure, and from the starting structure too where the guess goes far. A few collinear magnetic orders are tried wherever a moment survives, and the relaxation keeps the starting symmetry unless such an order lowers it. All this is at 0 K, for perfectly ordered crystals, without zero-point energy, spin–orbit coupling or a Hubbard U. D3 adds an attraction between pairs of atoms, whose strength goes by their elements and their numbers of neighbours. It is used with Becke–Johnson damping and without its three-body term. D4 has one, but its pair terms differ too, since they depend on charges and have other fitted numbers. In the binding between layers, chains or molecules, that difference outweighed the triples in about half of 38 crystals that we compared. For some elements the pairs' strength can change abruptly with the number of neighbours, which put steps of up to 75 meV per atom in the energies of their measured crystals as we scaled the cells. Such steps turned up with Cr, Mn, Fe, Co, Ni, Ge, Mo, Tc, Ru, Pd, In, Sn, W, Re, Tl and Pb, though seldom with some of them."}, "notes": ["The dispersion term of r²SCAN+D3 can change abruptly with an atom's number of neighbours. As we scaled measured crystals' cells, this put steps of up to 5 meV per atom in the energies of some with In. We didn't check this crystal or its elements' references for such a step. One could make its cell and energy wrong."], "values": {"volume_Å3_per_atom": 18.15, "density_g_per_cm3": 7.07, "formation_energy_eV_per_atom": -0.844, "band_gap_eV": 0.0, "magnetic_order": "none"}, "structure": {"cell": {"a": 3.349, "c": 14.954}, "sites": [["Zr", "4f", "1/3", "2/3", 0.5828], ["In", "2c", "1/3", "2/3", 0.25], ["C", "2a", 0, 0, 0]], "relaxed_in": "r²SCAN+D3", "starting_structure": "a calculated one from the Materials Project", "before_relaxation": {"space_group": "P6_3/mmc", "cell": {"a": 3.363, "c": 15.034}, "sites": [["Zr", "4f", "1/3", "2/3", 0.5823], ["In", "2c", "1/3", "2/3", 0.25], ["C", "2a", 0, 0, 0]]}}, "notes_on_the_results": {"notes": ["Relaxed Zr₂InC: space group P6_3/mmc, 8 atoms in the primitive cell, 18.15 Å³ per atom, 7.07 g/cm³", "Neighbours: Zr has 3 C at 2.30 Å, 9 Zr (3 at 3.14 and 6 at 3.35 Å) and 3 In at 3.16 Å. In has 6 Zr at 3.16 Å and 6 In at 3.35 Å [anticuboctahedron]. C has 6 Zr at 2.30 Å [CZr₆ octahedron, angles 86 to 94°].", "Formation energy: −0.844 eV per atom, from ω-Zr (space group P6/mmm; r²SCAN+D3 puts this form 16 meV per atom lower than hcp Zr), fcc In (space group Fm-3m, not its usual form) and graphite (space group P6_3/mmc).", "Magnetism: no moments. No lower state came from starting with parallel spins.", "Band gap (r²SCAN+D3): none, so it is a metal. The density of states at the Fermi level, averaged over about 0.1 eV, is 0.26 per eV per atom."]}, "run_times": {"this_calculation": ["r²SCAN+D3 single point, 5 runs (8 atoms): from 12 s (363 k-points, light settings) to 21 s (900 k-points) on 4 vCPUs (Intel Xeon), summing to 89 s.", "r²SCAN+D3 relaxation (8 atoms, 363 k-points, 5 steps): 30 s on 4 vCPUs (Intel Xeon).", "r²SCAN+D3 single point with band energies (8 atoms, 432 k-points, bands at 150 k-points): 42 s on 4 vCPUs (Intel Xeon).", "s-dftd3, D3 dispersion energies at several volumes (8 atoms): 1 s on 4 vCPUs (AMD EPYC).", "Together these used 11 vCPU-minutes."]}}